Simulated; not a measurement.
{"film": "amorphous In–Ga–Zn oxide (In:Ga:Zn = 1:3:6)", "defect": "one added H", "series": "Added H atoms in amorphous In–Ga–Zn oxide (In:Ga:Zn = 1:3:6), from site to site", "method": "Plane-wave PAW DFT in our DFT code, at the one k-point (¼, ¼, ¼) and at the film's own fixed lattice. r²SCAN found the structures, with the middle of a smooth cutoff at 330 eV in the searches and then at 540 eV. HSE06, DD-PBE0 and HISS are single points at those structures, at 510 eV. DD-PBE0 has 1/ε∞ = 0.288 of exact exchange, by the film's calculated ε∞, and HISS is a double range-separated hybrid. An even number of electrons was relaxed without spin, and then tested for a lower magnetic state in r²SCAN, but in the hybrids only at saddles with a narrow gap. \"HSE06, relaxed\" is no single point, but has each structure converged again in HSE06. At each charge DFT relaxed starting structures about the site, and for a full shell that stayed there a learned potential proposed more. The lowest form at the site was taken, which needn't be the lowest in the cell. Where hops were searched, it then settled, step by step, into any lower minimum that it reaches with its electrons kept, either over less than 0.2 eV or, if that minimum is no hop away, by a way no higher than its lowest hop. Values are for the settled form unless they say otherwise. H was searched throughout one sphere, of radius 3.5 Å about an O, so its forms lie at different places. At +1 it's a hydroxyl. At −1 it was searched as H⁻ on metal, and separately as a hydroxyl beside two electrons that metals trap within 4.2 Å of the H, and a level takes the lower of those in each method unless it says otherwise. That second search mostly began by drawing two metals together as the O between them made way. It had no learned potential, hops or settling, so how fast its form arises is unknown, and charge 0 wasn't started from it. A formation energy has the Fermi level at the conduction edge, counts O from ½O₂ and H from ½H₂ at rest, and has Kumagai and Oba's correction for a charge's images. A level (q/q′) is the Fermi level at which those charges tie. Levels are counted from the same method's conduction edge in the perfect cell, with its atoms at rest, so a negative one is in the gap and a positive one in the band. That edge is at Γ, from a 2×2×2 mesh. Electrons that spread over more than a quarter of the atoms are the band's, and give no value. Atoms' shares and charges, lengths and harmonic wavenumbers are r²SCAN's. A free energy adds the ideal gas and three modes for each atom that comes or goes, and no other change in the film's vibrations or edges. To see whether the glass itself had relaxed, each full shell's form was undone, with any missing O put back in the best of up to 25 holes. A form one hop away wasn't, and may include such a gain. It's the end of one of the lowest few hops, and others may end lower. In, Ga and Zn count as bonded to O within 2.65, 2.35 and 2.5 Å, and to H within 2.45, 2.2 and 2.25. A bond to O is broken or made if it passes that by 0.15 Å on both sides. Coordinates are in Å from the O, the vacant site, the H or the middle of two H.", "film's_making": "The film is modelled by 8 cubic, periodic and stoichiometric cells of 154 atoms, with no surface and no hydrogen of their own. A learned potential cooled each from a melt, at 10 K/ps from 1,900 to 700 K, at no pressure. r²SCAN relaxed the cells to zero pressure, though a cube keeps a shear stress of about 1 GPa, and aged them: it put a vacancy (neutral, and +2) or a proton at each O, or a hydride beside each metal atom, relaxed, undid that and relaxed again, and kept any form that was over 0.04 eV lower with no O–O or metal–metal bond. A wider search can still find lower ones. A sputtered or ALD film isn't made so, and its structure may differ.", "known_errors": "At 34 sites r²SCAN's search was repeated with twice the effort and another seed. Of their 60 forms, 49 kept their energy within 0.05 eV. Seven came out lower, by up to 0.4 eV (about 30% of r²SCAN's gap), and four higher, by up to 0.75. Forms in five compositions were relaxed again in cells eight times as large, in r²SCAN at the lower cutoff and with no new search. Some bare vacancies then gave their electrons to the band, and fell by 0.4 to 1.5 eV (30% of r²SCAN's gap or more), so the small cell can hold forms that a film wouldn't. They were all three neutral ones whose filled level lay within 0.3 eV of the conduction edge, three of 13 from there to 0.7, and seven of nine at +1 within 0.6, but none of 13 deeper forms. With electrons kept at the defect, 39 levels moved by 0.05 eV (root mean square; 4% of that gap), and 81 formation energies by 0.06, but 20 others, in which more than five atoms move over 0.5 Å, by 0.18 (15%). At the same structures, 16 r²SCAN levels differed in VASP by 0.04 eV, and 40 formation energies by 0.07 (root mean squares; 3 and 5% of the gap). From each method's conduction edge, 29 levels lay on average 0.57 eV higher in r²SCAN than in the RPA with G₀W₀'s edge, and 0.40 higher in HSE06 (19 and 14% of G₀W₀'s gap). DD-PBE0's and HISS's differed from the RPA's by 2 and 5% of it (root mean squares), though their gaps are 17% wider. Those tests were made before the hydroxyl was searched at −1. With about twice the starts its energy stayed within 0.05 eV at 17 of 24 sites, fell at six, by up to 0.3 eV (about 25% of r²SCAN's gap), and rose at one, by 0.4. A site then also starts from the whole cell's other minima, which lowered about one in eight, by a median of 0.3 eV and up to 1.2. Others may be missed by as much. In cells eight times as large, 20 forms with two electrons trapped beside one H were relaxed again too. Five of the nine whose filled level lay over r²SCAN's conduction edge or within 0.3 eV of it gave them to the band, but none of 11 deeper ones. With their electrons kept, their levels moved by 0.05 eV (root mean square; 3% of r²SCAN's gap). With the hydroxyl, 13 r²SCAN levels differed in VASP by 0.02 eV (2% of the gap), and 11 lay on average 0.57 eV over the RPA's, HSE06's 0.36 over, DD-PBE0's 0.04 under and HISS's 0.06 over (19, 12, 1 and 2% of G₀W₀'s gap). The correction for images puts its whole charge at the H, which by a model of two point charges lowers its level by about 0.02 eV.", "lab_check": "We found no measured thermodynamic level or formation energy of this defect in an amorphous film, so those and their trends with composition are unchecked. r²SCAN and HSE06 make H a shallow donor in crystalline ZnO, In₂O₃ and β-Ga₂O₃, as H or muonium is observed to be, while DD-PBE0 and HISS put its (+1/−1) level 0.3 eV under β-Ga₂O₃'s conduction edge. In dense amorphous InGaZnO₄ each method makes the lowest H⁺ stabler than the lowest H⁻ up to the conduction edge, in all eight cells, and in HSE06 no neutral atom was stable at any of 58 sites, as measured carriers and muons imply. A hydroxyl beside two trapped electrons, which was searched after that check, is stabler than the cell's lowest H⁺ at the edge in one of them in DD-PBE0 and HISS, and in none in r²SCAN or HSE06. With no bar set, H⁻'s filled level there (at the 50 or so sites where it stood out from the valence band) was on average 27% shallower in HSE06 than a measured state that grows with H but may be OH's, and 3 to 6% deeper in HISS and DD-PBE0. Five of hydrogen's harmonic wavenumbers in crystalline ZnO and In₂O₃ were 5.3% from measured ones in r²SCAN (root mean square, with the stretches' anharmonicity taken out), which just misses our bar of 5%. HSE06's gap of amorphous InGaZnO₄ is 21% under measured ones, and DD-PBE0's and HISS's are 8 to 9% over.", "cell": {"atoms": "In7 Ga21 Zn42 O84", "side_Å": 12.47, "film's_density_g/cm³": 5.44}, "site": "cell 4, site 70, an O that was chosen at random, apart from its cell's others", "cell's_gap_eV": {"r²SCAN": 1.55, "HSE06": 2.72, "DD-PBE0": 3.8, "HISS": 3.62, "HSE06, relaxed": 2.79}, "calculated_static_permittivity_in_the_correction": 11.7, "charges": [{"charge": "+1", "starting_structures": "58, of which 9 went to another place or bonding", "hydrogen_is": "a hydroxyl", "hydrogen": [{"nearest_O_Å": 0.99, "next_O_Å": 1.9, "between_those_O_Å": 2.88, "nearest_O's_metals": "Zn at 2.00 Å (4 O), Zn at 2.12 Å (5 O), Zn at 2.19 Å (5 O)", "Bader_charge_e": 0.61}], "from_the_chosen_site_Å": 2.88, "film's_change": {"furthest_move": "Zn by 1.97 Å", "move_over_0.5_Å": "4 Zn, 2 Ga and 7 O", "bonds_broken": "2 Ga–O and 8 Zn–O", "bonds_made": "2 Ga–O and 6 Zn–O"}, "atoms_within_3.5_Å_xyz": "H 0.00 0.00 0.00; O 0.81 -0.29 0.50; O -1.36 0.85 -1.03; Zn 0.87 1.06 1.97; Zn 2.33 0.14 -0.91; Zn 0.26 -2.32 1.12; O -1.33 -2.24 0.03; Zn -2.30 1.53 0.54; O -0.74 2.14 1.68; O 1.48 1.87 -1.60; Zn -0.41 2.36 -1.63; O -2.59 -0.12 1.79; Zn -0.69 -2.57 -1.72; Ga -2.89 -1.40 0.41; Zn -2.34 -0.06 -2.39", "H's_wavenumbers_cm⁻¹": [3277, 1058, 998], "formation_energy_eV": {"r²SCAN": -0.63, "HSE06": -0.42, "DD-PBE0": 0.04, "HISS": -0.1, "HSE06, relaxed": -0.34}, "of_which_the_images'_correction_in_r²SCAN_eV": 0.09}, {"charge": "0", "searched_without": "any start from the hydroxyl beside trapped electrons, which with one electron may be a form too, and the lowest", "starting_structures": "2, of which 1 trapped their charge elsewhere in the film and 1 gave electrons to the conduction band", "no_form": "r²SCAN found none here, and the hybrids weren't tried."}, {"charge": "−1", "searched_as": "H⁻ on metal", "starting_structures": "45, of which 12 went to another place or bonding and 2 gave electrons to the conduction band", "hydrogen_is": "H on metal", "hydrogen": [{"nearest_O_Å": 2.722, "its_metals": "Zn at 1.64 Å (4 O), Zn at 1.69 Å (3 O)", "Bader_charge_e": -0.42}], "from_the_chosen_site_Å": 2.37, "film's_change": {"furthest_move": "Zn by 0.96 Å", "move_over_0.5_Å": "3 Zn and 4 O", "bonds_broken": "2 In–O, 2 Ga–O and 4 Zn–O", "bonds_made": "1 In–O, 2 Ga–O and 1 Zn–O"}, "atoms_within_3.5_Å_xyz": "H 0.00 0.00 0.00; Zn 1.49 0.58 0.37; Zn -0.97 0.32 1.35; O -2.25 1.47 0.45; Zn -0.33 -0.89 -2.56; O 0.54 2.67 0.02; O 2.18 -1.17 1.17; O 0.49 -2.27 -1.55; O -2.02 -1.36 -1.47; Zn -1.56 -2.52 0.23; O 0.05 -0.21 3.00; O -2.19 -1.30 1.61; Zn 1.34 -2.70 0.26; O 2.89 0.21 -1.03; Zn -3.00 0.25 -0.87; O 1.12 1.48 -2.93", "H's_wavenumbers_cm⁻¹": [1513, 1163, 648], "highest_filled_Kohn–Sham_level_with_over_8%_on_H,_where_near_or_over_the_valence_edge_eV": {"HSE06": -2.44, "DD-PBE0": -3.51, "HISS": -3.28, "HSE06, relaxed": -2.46}, "formation_energy_eV": {"r²SCAN": 0.47, "HSE06": 0.29, "DD-PBE0": -0.17, "HISS": -0.18, "HSE06, relaxed": 0.26}, "of_which_the_images'_correction_in_r²SCAN_eV": 0.14}, {"charge": "−1", "searched_as": "a hydroxyl beside two trapped electrons", "starting_structures": "81, of which 13 gave electrons to the conduction band, 19 went to another place or bonding and 3 trapped their charge elsewhere in the film", "hydrogen_is": "a hydroxyl", "hydrogen": [{"nearest_O_Å": 0.98, "next_O_Å": 1.76, "between_those_O_Å": 2.73, "nearest_O's_metals": "Zn at 1.93 Å (4 O), Zn at 1.98 Å (4 O)", "Bader_charge_e": 0.6}], "trapped_electrons": {"of_the_highest_filled_level": "In with 4 O has 21% (and gains 0.79 e), Zn with 3 O has 17% (and gains 0.34 e)", "closest_of_those_metals": "In–Zn at 2.60 Å, against 3.29 in the perfect film"}, "from_the_chosen_site_Å": 1.84, "film's_change": {"furthest_move": "O by 2.43 Å", "move_over_0.5_Å": "14 O, 8 Zn and 2 Ga", "bonds_broken": "2 In–O, 2 Ga–O and 12 Zn–O", "bonds_made": "1 Ga–O and 10 Zn–O"}, "atoms_within_3.5_Å_xyz": "H 0.00 0.00 0.00; O -0.72 0.37 0.55; O 1.49 -0.49 -0.81; Zn -1.62 -1.08 1.47; Zn 1.46 1.22 -1.68; Zn -0.30 2.08 1.46; Ga 2.21 -0.99 0.83; O 0.88 -1.92 1.63; Zn 0.99 -1.96 -1.99; O -0.27 -3.06 -1.03", "H's_wavenumbers_cm⁻¹": [3381, 1072, 791], "trapped_electrons'_Kohn–Sham_level_eV": {"r²SCAN": -0.44, "HSE06": -1.11, "DD-PBE0": -2.05, "HISS": -1.64, "HSE06, relaxed": -1.17}, "formation_energy_eV": {"r²SCAN": -0.25, "HSE06": -0.58, "DD-PBE0": -1.03, "HISS": -0.96, "HSE06, relaxed": -0.61}, "of_which_the_images'_correction_in_r²SCAN_eV": 0.12, "relaxed_at_+1,_in_r²SCAN_at_the_lower_cutoff": {"over_the_form_given_at_+1_eV": 0.67, "film's_furthest_atom_from_its_first_place_Å": 2.52}}], "level_(+1/−1)_from_the_conduction_edge_eV": {"r²SCAN": 0.19, "HSE06": -0.08, "DD-PBE0": -0.53, "HISS": -0.43, "HSE06, relaxed": -0.14}, "that_level_with_each_form_at_−1_eV": {"searched as H⁻ on metal": {"r²SCAN": 0.55, "HSE06": 0.36, "DD-PBE0": -0.11, "HISS": -0.04, "HSE06, relaxed": 0.3}, "searched as a hydroxyl beside two trapped electrons": {"r²SCAN": 0.19, "HSE06": -0.08, "DD-PBE0": -0.53, "HISS": -0.43, "HSE06, relaxed": -0.14}}, "stable_charge_at_the_conduction_edge,_before_any_hop": {"r²SCAN": "+1", "HSE06": "−1", "DD-PBE0": "−1", "HISS": "−1", "HSE06, relaxed": "−1"}, "those_methods_agree_on_it": false, "notes": ["At charge +1, the film doesn't go back once the defect is undone, but in r²SCAN stays 0.37 eV over where it began.", "In the second form at −1, the film doesn't go back once the defect is undone, but in r²SCAN stays 0.41 eV over where it began."], "note_on_the_runs": "A run of rough relaxations has up to four, with the time of all and the steps of the longest.", "run_times": ["rough r²SCAN relaxations of a search, in our DFT code, 33 runs (154 to 155 atoms): 46 to 577 s each on 8 vCPUs (AMD EPYC, Intel Xeon).", "relaxations with a learned potential, and not DFT, 2 runs (155 atoms): 4 to 5 s each on one shared H100.", "r²SCAN relaxation and single point, in our DFT code, 6 runs (154 to 155 atoms): 158 to 240 s each on 8 vCPUs (AMD EPYC, Intel Xeon).", "single points in HSE06, DD-PBE0, HISS, with the search for lower states, in our DFT code, 3 runs (154 to 155 atoms): 36 to 53 s each on one H200.", "HSE06 relaxation and single point, in our DFT code, 3 runs (154 to 155 atoms): 20 to 23 s each on one H200.", "r²SCAN force constants by finite differences, in our DFT code, 3 runs (155 atoms): 195 to 390 s each on 8 vCPUs (AMD EPYC).", "the molecule H₂ in each method, in our DFT code (2 atoms): 46 s on one H200.", "rough r²SCAN relaxations of a search, in our DFT code, 23 runs (154 to 155 atoms): 118 to 2,559 s each on 4 vCPUs (AMD EPYC, Intel Xeon).", "single points in HSE06, DD-PBE0, HISS, with the search for lower states, in our DFT code (155 atoms): 569 s on 16 vCPUs (AMD EPYC).", "HSE06 relaxation and single point, in our DFT code (155 atoms): 375 s on 16 vCPUs (AMD EPYC).", "r²SCAN relaxation and single point, in our DFT code (154 atoms): 20 s on one H200.", "single points in r²SCAN, HSE06, DD-PBE0, HISS, with the search for lower states, in our DFT code (154 atoms): 100 s on one H200.", "single points in HSE06, with the search for lower states, in our DFT code (154 atoms): 30 s on one H200."]}